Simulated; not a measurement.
{"step": "Al(C2H5)3Br* + TiBr3* → Al(C2H5)2Br* + Ti(C2H5)Br3*", "face": "Al₃Ti(110)", "about": "Part of a network of reactions for the thermal atomic layer deposition of Al3Ti on itself. The slab was cut from the crystal at rev-vdW-DF2's lattice (a = 3.833, c = 8.610 Å), and is 8.1 Å thick, with its lowest 57% of atoms held and Al outermost. In rev-vdW-DF2 it had the lowest surface energy of 23 endings of 9 low-index faces that aren't polar, each in its smallest cell, at chemical potentials midway between those of the film's equilibria with its two neighbouring solids. In rev-vdW-DF2's tests of this slab with Cl, CO and an adatom, a finer k-mesh than the energies' moved an energy of adsorption by up to 0.03 eV (1.9%), a wider cell (where the site was the same) by 0.007 eV (0.5%), and more held layers by 0.07 eV (4.5%), where the percentages are of those energies' mean size.", "method": "Plane-wave PAW DFT in our DFT code. rev-vdW-DF2 made the structures and vibrations, from starts that learned potentials proposed, and r²SCAN+rVV10, optB88-vdW and RPBE are single points on those structures. optB88-vdW is close kin to rev-vdW-DF2, so their agreement shows little, and RPBE has no dispersion, so it binds large fragments too weakly. A star marks what is adsorbed. Each fragment is alone in its cell on a clean face, where a film that grows is crowded and rough. Energies are electronic, with no zero-point energy unless they say so. The slab is Al88Ti24, with its lowest 64 atoms held, in a cell of 1.87 nm² by 27.5 Å, with a dipole correction. Its k-mesh is 2×2 shifted for structures and 2×2 shifted for energies, which are extrapolated from a Gaussian smearing of 0.2 eV. Each energy had a search for lower electronic states. rev-vdW-DF2's also tested for a magnet, and the other methods have spin only where it found one. Wavenumbers are with the slab held still, so by the reduced mass the stretch of a bond to one of its atoms is too low, by up to about half where that atom is much the lighter. Reactants and products are each at their lowest found, and apart, from runs that aren't among those timed here. Atoms count as bonded within 1.22 times the sum of their covalent radii plus 0.1 Å, and hollows of different stacking aren't told apart.", "search": "The learned potential PET-MAD began 18 scans and 40 guesses with the bonds half made, and refined the lowest, which it also tried at 24 other places. Another learned potential climbed from 32 copies of the lowest tops. DFT tried 4 of the lowest paths, and a lower one may exist. Moves between sites and conformers are taken to be faster than the step. One calculator jumped between all these structures, which is the likely cause of any warning on its trajectory's energy.", "known_errors": ["Against 15 barriers of small molecules on Ru, Rh, Ir and NiAl, derived from measurements (three are those of functionals that match molecular beams, one of them RPBE), the mean absolute error was 0.41 eV (46% of the mean size) in rev-vdW-DF2, 0.50 (55%) in r²SCAN+rVV10, 0.35 (39%) in optB88-vdW and 0.16 (18%) in RPBE. On average rev-vdW-DF2 put the 7 from the gas 0.56 eV (77%) too low, the 5 splittings on the surface 0.29 eV (31%) too low and the 3 recombinations 0.28 eV (22%) too high. In rev-vdW-DF2, 29 differences between them of over 0.2 eV (0.87 on average) were 58% off, and 86% had the right sign. So rev-vdW-DF2 missed our pass mark (0.2 eV and 25%, with differences under 50% off and 85% right in sign). RPBE met it. Trends between faces are barely tested. No measured case had a halogen, a precursor or a large ligand, or was on Mo or a silicide.", "In all 26 whole reactions that were checked against tabulated enthalpies (of metal halides, carbonyls and RuO₄), all four methods put the way from the gaseous precursor to the film too far uphill, by a mean 1.6 to 1.9 eV a molecule (47% to 57% of the mean size). Their spread doesn't show this error, and how it's shared among the steps is unknown.", "A random 162 steps were searched again on PET-MAD alone, about three times as hard and from another seed. In rev-vdW-DF2 its top was over 0.1 eV lower (about 14% of a typical barrier) in 24, and that much higher in 11. Only 10 of the lower ones were converged saddles that lead to the products, and those were at most 0.5 eV lower.", "As a test of the program alone, VASP made r²SCAN+rVV10 single points on the same structures for 1099 steps of smaller fragments without spin. Its barriers differed from our DFT code's by a mean 0.004 eV (0.6% of their mean size), and by at most 0.03."], "outcome": "The top is a saddle that was converged on DFT's forces, with a negative curvature along its mode. DFT relaxations from its two sides gave the structures before and after it. Those could stop at 0.05 eV/Å, so either may be a shelf and no true minimum.", "top_above_the_reactants_eV": {"rev-vdW-DF2": 0.38, "r²SCAN+rVV10": 0.53, "optB88-vdW": 0.38, "RPBE": 0.73, "range": "0.35 eV, 69% of their mean size (0.15 eV without RPBE)"}, "rates": {"about": "By transition-state theory, at kT/h over the highest in free energy of the top and the two sides, with no tunnelling, diffusion or count of equivalent paths. Where two fragments meet, a constant is per site, and is to be multiplied by both coverages. The adsorbate's atoms vibrate harmonically on a rigid slab, with imaginary modes and those under 50 cm⁻¹ raised to that, which understates the entropy of what is loosely bound.", "°C": [200, 300, 400], "forward": {"rev-vdW-DF2_zero_point_change_to_the_top_eV": 0.03, "rev-vdW-DF2_prefactor_over_the_top_at_300_°C_per_s": "6.8e+11", "log10_rate_constant_per_s": {"rev-vdW-DF2": [7.5, 8.2, 8.8], "r²SCAN+rVV10": [5.8, 6.9, 7.6], "optB88-vdW": [7.4, 8.2, 8.7], "RPBE": [3.8, 5.2, 6.2], "range": [3.7, 3.0, 2.6], "range_without_RPBE": [1.7, 1.3, 1.2]}}}, "in_rev-vdW-DF2": {"apart": {"Al(C2H5)3Br*": "Br to 1 Al", "TiBr3*": "Ti to 4 Al and 1 Ti; Br to 1 Al (×3)", "Ti(C2H5)Br3*": "Ti to 4 Al and 1 Ti; Br to 1 Al (×3); C to 1 Al"}, "along_the_path": {"before": {"eV_against_the_top_on_the_structures_mesh": -0.02, "parting_Al1–C3_Å": 2.38, "forming_C3–Ti24_Å": 3.67, "bonded": "Br to 1 Al (×3); C to 1 Al; Ti to 4 Al and 1 Ti"}, "top": {"eV_against_the_top_on_the_structures_mesh": 0.0, "parting_Al1–C3_Å": 2.62, "forming_C3–Ti24_Å": 3.19, "bonded": "Br to 1 Al (×4); C to 1 Al; Ti to 4 Al and 1 Ti"}, "after": {"eV_against_the_top_on_the_structures_mesh": -0.38, "parting_Al1–C3_Å": 4.35, "forming_C3–Ti24_Å": 2.41, "bonded": "C to 1 Al; Ti to 4 Al and 1 Ti; Br to 1 Al (×3)"}}, "at_the_top": {"bonds_to_the_slab_Å": {"Br2–Al(s)": [2.85], "C3–Al(s)": [2.12], "Ti24–Ti(s)": [2.71], "Ti24–Al(s)": [2.93, 2.95, 2.97, 3.01], "Br25–Al(s)": [2.87], "Br26–Al(s)": [2.51], "Br27–Al(s)": [2.6]}, "own_bonds_Å": {"Al1–Br2": 2.42, "C3–C6": 1.53, "Al1–C10": 1.97, "C10–C13": 1.54, "Al1–C17": 1.97, "C17–C20": 1.54, "Ti24–Br25": 2.47, "Ti24–Br26": 2.61, "Ti24–Br27": 2.56}, "bader_charge_e": -1.69, "bader_charges_e": {"Al1": 2.2, "Br2": -0.81, "C3": -0.64, "C6": 0.0, "C10": -0.67, "C13": 0.04, "C17": -0.67, "C20": 0.04, "Ti24": 1.11, "Br25": -0.62, "Br26": -0.7, "Br27": -0.68}, "work_function_eV": {"clean": 4.31, "with_it": 4.3}, "d_band_centre_of_the_bonded_atoms_when_clean_eV": 1.23, "largest_move_of_a_slab_atom_Å": 0.22, "wavenumbers_cm-1": "42i 17 24 32 36 44 47 53 57 68 72 83 88 89 101 102 112 120 121 129 143 158 162 201 208 215 218 223 233 260 261 283 346 398 505 575 617 638 649 901 907 911 925 938 945 985 987 991 1048 1175 1177 1186 1214 1219 1347 1358 1366 1368 1389 1394 1423 1443 1447 1451 1458 1461 2759 2891 2896 2907 2924 2926 2928 2955 2956 2972 2978 2980 2986 2990 2994", "structure_Å": "Al1 0.00 0.00 3.86; Br2 0.95 -1.96 2.81; C3 0.60 1.99 2.27; H4 0.30 0.94 2.00; H5 1.48 1.96 2.93; C6 -0.52 2.85 2.86; H7 -1.48 2.67 2.34; H8 -0.27 3.92 2.76; H9 -0.69 2.68 3.94; C10 1.13 0.48 5.40; H11 0.81 -0.21 6.21; H12 2.16 0.16 5.16; C13 1.13 1.92 5.92; H14 1.77 2.03 6.81; H15 1.51 2.63 5.17; H16 0.12 2.26 6.21; C17 -1.97 -0.06 3.73; H18 -2.29 0.32 2.74; H19 -2.22 -1.14 3.72; C20 -2.75 0.65 4.85; H21 -3.84 0.48 4.76; H22 -2.46 0.29 5.85; H23 -2.60 1.74 4.83; Ti24 3.48 3.13 1.51; Br25 2.45 5.11 2.56; Br26 5.78 3.80 2.56; Br27 3.85 0.81 2.52; Al(s) 0.47 -2.66 0.09; Al(s) 0.93 2.35 0.21; Ti(s) 3.41 3.17 -1.19; Al(s) 5.86 4.05 0.07; Al(s) 3.63 5.74 0.03; Al(s) 3.15 0.60 0.02"}}, "notes": ["Al(C2H5)2Br* has no energy, as it relaxed to Al(C2H5)Br* + C2H5*.", "Whatever has over nine atoms other than H is in a wider cell than the rest. Each energy is taken against its own cell's clean slab."], "doubts": ["Some of these results are doubtful; see the notes after them."], "notes_on_the_results": {"doubts": ["TiBr3* has a moment in r²SCAN+rVV10 that differs from rev-vdW-DF2's by over 2 μB, so that energy may include the slab's own magnetism.", "TiBr3* had the program's warning on its electronic state: unconfirmed state."]}, "run_times": ["a search for a fragment's poses with the learned potential PET-MAD (135 atoms): 1,289 s on 16 vCPUs (Intel Xeon).", "a search for a step's saddles with the learned potential PET-MAD (139 atoms): 4,975 s on 16 vCPUs (Intel Xeon).", "rev-vdW-DF2 search for a saddle and its ends in our DFT code, with the learned potential PET-MAD choosing the steps, 2 runs (139 atoms): 1,539 to 2,021 s each on 16 vCPUs (AMD EPYC).", "rev-vdW-DF2 relaxation of a slab in our DFT code (112 atoms): 39 s on 16 vCPUs (AMD EPYC).", "rev-vdW-DF2 single point on a slab in our DFT code, with a search for lower electronic states, 3 runs (112 to 139 atoms): 21 to 226 s each on 16 vCPUs (AMD EPYC).", "r²SCAN+rVV10 single point on a slab in our DFT code, with a search for lower electronic states, 2 runs (112 to 139 atoms): 121 to 267 s each on 16 vCPUs (AMD EPYC, Intel Xeon).", "optB88-vdW single point on a slab in our DFT code, with a search for lower electronic states, 2 runs (112 to 139 atoms): 41 to 51 s each on 16 vCPUs (AMD EPYC).", "RPBE single point on a slab in our DFT code, with a search for lower electronic states, 2 runs (112 to 139 atoms): 27 to 82 s each on 16 vCPUs (AMD EPYC, Intel Xeon).", "searches for saddles and their ends with a learned potential, and not DFT (139 atoms): 31 s on one shared H100.", "rev-vdW-DF2 force constants of an adsorbate by finite differences in our DFT code, 5 runs (139 atoms): 665 to 2,021 s each on 16 vCPUs (AMD EPYC, Intel Xeon)."]}